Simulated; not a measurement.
{"material": "amorphous SiO₂/largely crystalline HfO₂ with an oxide layer of 75% Sr and 25% Ca", "family": "dipole layers between amorphous silica and largely crystalline hafnia", "design": {"dopant": "Sr", "codopant": "Ca", "share": 25}, "added_cations_1e14_per_cm2": {"Ca": 1.81, "Sr": 5.44}, "method": "Learned potentials made this structure. NEP89 quenched the two films, and PET-MAD relaxed them, and then, with every mass set to 25 u, melted the middle of the stack at 5000 K, held it at 3200 K for 4.5 ps, cooled it to 1400 K in 9 ps and then to 100 K, and relaxed it. r²SCAN at 500 eV (PAW, Γ point, dipole correction) then relaxed it for up to 12 steps, towards 0.12 eV/Å. Atoms tagged 0 stayed where the potentials put them, and those tagged 2 moved as one body. The undoped stacks' and crystalline oxides' values were calculated beforehand in the DFT code, with the same PAW files. A threshold shift is the vacuum step of a blank, which is the same stack with a layer of HfO₂, less this stack's.", "check_against_measurements": "This method missed its check: for six elements, differences between mean shifts were 0.32 V off, where 0.25 was allowed and predicting no change gives 0.44. That supports a large change's direction, and not its size. The other quantities are unchecked. No measured shift was compared for Ca. Measured with Sr alone, in other stacks: the most negative of five caps of unknown dose (Kirsch et al., Applied Physics Letters, 2008), whose shifts were 0.25 to 0.6 V in size (Sivasubramani et al., VLSI Symposium 2007).", "limits": "There is no silicon channel, gate metal or fixed charge, and the layer was put at the interface by hand. The potentials have no explicit long-range electrostatics. PET-MAD's energies favour large dipoles more than r²SCAN's do, so it probably exaggerates differences between layers. The slab's free faces can set its gap. The melt's height is fixed by an assumed volume for each oxide, which the added thickness mostly repeats.", "note": "This is one small glass. Its step scatters from glass to glass by 0.6 to 1.2 V, depending on the layer, so only the mean of many is a prediction. A state's shares are as the DFT code divides it among the atoms, and another division would give other shares.", "zero_of_the_shifts": "The blank only adds HfO₂ to HfO₂, which should shift nothing, yet its vacuum step lies 0.26 ± 0.05 V from that of the stack with no layer, for an unknown cause. So the zero of these shifts is unsure by about that much, and those from the blank were mostly more negative than the measured ones.", "threshold_shift_of_all_cells_V": {"mean": -1.085, "standard_error": 0.088, "cells": 127, "mean_from_the_stack_with_no_layer": -0.816}, "r2SCAN": {"vacuum_step_hafnia_less_silica_eV": -0.566, "slab_gap_eV": 4.273, "highest_filled_state_shares": {"Si": 0.01, "O": 0.95, "Hf": 0.02, "Sr": 0.01, "Ca": 0.0}, "lowest_empty_state_shares": {"Si": 0.17, "O": 0.65, "Hf": 0.08, "Sr": 0.08, "Ca": 0.01}, "threshold_shift_V": -1.456, "largest_force_left_eV_per_angstrom": 0.101, "dopants": {"Ca": {"effective_coordination_number": 5.61, "oxygen_bond_angstrom": 2.359, "share_of_its_oxygens_on_Si": 0.42, "share_of_its_oxygens_on_Hf": 0.58}, "Sr": {"effective_coordination_number": 5.49, "oxygen_bond_angstrom": 2.549, "share_of_its_oxygens_on_Si": 0.69, "share_of_its_oxygens_on_Hf": 0.46}}, "Si_O_Si_bridges": 41, "oxygens_on_one_Si": 14, "O_O_bonds": 0}, "structure_from_the_learned_potentials": {"cell_angstrom": [10.5, 10.5, 29.0], "elements": "Si O Si O Si O Si Si O O O Si O Si O O O Si O O O O Si O Si O O O O Si O O O O O O Si Si Si Si Si O O O O O Si O O O O O O O O O Si O O O Si Si O O O Si O Si O O Si Si O O Hf Hf O O Hf O Hf O O O O Hf Hf O Hf O Hf O O Hf O O O O O Hf O Hf O O O O Hf O O O O Hf O O Hf O O Hf Hf O O Hf O Hf Hf O Hf O O O Hf O O O Hf O O O O O O Hf Hf O O Sr O Sr Ca O O O O O Sr Sr Ca Sr Sr O", "tags": "0101000011111101111111011001100100101110100001111000001000010100110100101212211221211221122211122111212111112212111122111222121212212212221212221111111111111111", "positions_angstrom": [[3.743, 9.258, 7.391], [3.815, 1.597, 10.981], [0.996, 9.025, 6.549], [1.96, 0.925, 12.795], [5.669, 6.847, 7.557], [3.729, 0.395, 7.604], [1.188, 6.043, 6.23], [9.689, 3.949, 5.998], [8.91, 10.28, 10.209], [1.951, 5.079, 11.594], [7.984, 4.539, 15.353], [8.714, 1.184, 9.446], [1.815, 0.055, 10.137], [4.988, 4.212, 14.508], [6.398, 7.084, 8.982], [7.798, 8.162, 16.036], [0.156, 5.006, 16.002], [0.814, 3.897, 11.346], [0.02, 4.67, 10.136], [6.922, 9.753, 11.858], [7.321, 5.011, 10.506], [3.944, 6.633, 11.953], [3.985, 4.706, 6.351], [0.074, 3.864, 12.732], [2.916, 7.993, 12.106], [5.349, 4.508, 5.425], [6.988, 3.467, 7.259], [8.677, 2.52, 10.438], [1.64, 10.076, 17.663], [10.188, 5.199, 8.664], [9.614, 4.097, 7.626], [6.175, 2.619, 10.974], [8.946, 6.193, 8.948], [3.477, 3.138, 6.589], [1.432, 2.546, 10.729], [4.702, 2.614, 8.671], [7.618, 4.941, 13.842], [6.481, 9.162, 15.929], [4.703, 2.771, 10.282], [4.295, 1.884, 7.287], [7.552, 3.502, 11.126], [2.595, 9.152, 6.241], [4.532, 5.652, 7.601], [8.241, 4.316, 5.293], [0.747, 9.041, 8.16], [4.239, 4.234, 10.8], [3.508, 5.068, 11.975], [8.064, 7.618, 10.927], [3.638, 4.402, 13.488], [8.18, 1.117, 6.255], [0.695, 7.567, 5.882], [9.844, 1.242, 8.264], [0.072, 10.287, 6.061], [0.232, 5.026, 5.412], [4.004, 9.132, 12.238], [2.716, 5.594, 5.826], [6.854, 4.629, 6.107], [5.634, 1.477, 6.474], [7.288, 1.22, 8.665], [7.833, 3.769, 12.702], [9.772, 1.103, 6.613], [8.36, 9.286, 11.408], [5.046, 8.304, 7.054], [3.22, 8.6, 8.784], [1.792, 8.063, 10.795], [7.646, 6.48, 9.832], [6.85, 6.189, 6.617], [1.818, 9.078, 9.474], [0.929, 5.877, 7.841], [10.278, 2.436, 5.814], [2.202, 1.196, 11.249], [7.044, 1.832, 7.169], [9.136, 6.322, 17.822], [2.944, 2.945, 21.694], [5.333, 1.144, 18.348], [1.695, 6.437, 23.281], [5.798, 4.692, 23.705], [9.342, 2.846, 17.951], [2.675, 9.961, 19.501], [0.548, 4.688, 23.707], [1.695, 2.939, 23.281], [4.125, 1.253, 20.054], [8.193, 2.939, 21.695], [6.58, 3.145, 18.178], [9.366, 1.252, 20.11], [9.607, 8.187, 22.177], [6.945, 2.94, 23.281], [6.367, 6.003, 18.684], [2.65, 2.908, 19.515], [0.55, 8.188, 23.701], [4.357, 8.191, 22.176], [5.472, 9.941, 21.891], [4.05, 2.716, 17.954], [5.034, 4.567, 18.012], [9.381, 10.253, 17.975], [0.55, 1.19, 23.704], [8.192, 6.443, 21.694], [4.363, 9.868, 18.333], [1.467, 4.608, 19.762], [5.23, 7.902, 18.416], [2.991, 4.693, 23.653], [8.113, 6.592, 19.526], [0.221, 6.436, 21.891], [1.566, 1.206, 19.607], [4.119, 8.024, 20.093], [1.647, 8.254, 19.717], [8.287, 9.992, 19.579], [3.869, 6.389, 17.997], [0.223, 2.94, 21.89], [2.941, 9.939, 21.693], [1.318, 6.343, 17.956], [9.608, 4.688, 22.178], [8.473, 6.318, 13.668], [5.584, 2.736, 14.491], [0.368, 1.156, 17.728], [6.17, 9.541, 14.411], [8.242, 1.193, 23.652], [1.694, 9.938, 23.278], [9.104, 6.572, 15.755], [1.427, 3.039, 17.701], [5.245, 8.203, 16.449], [9.608, 1.19, 22.177], [5.799, 1.19, 23.706], [6.943, 6.44, 23.28], [8.144, 2.795, 19.54], [2.992, 8.19, 23.651], [2.542, 6.438, 19.588], [2.992, 1.192, 23.646], [9.353, 8.187, 20.033], [8.239, 4.691, 23.649], [4.357, 4.691, 22.177], [9.043, 4.699, 19.912], [8.243, 8.19, 23.653], [8.192, 9.941, 21.695], [0.168, 4.653, 18.029], [5.471, 2.94, 21.892], [2.942, 6.44, 21.694], [5.8, 8.193, 23.704], [6.99, 8.435, 19.218], [0.219, 9.939, 21.891], [4.11, 4.583, 19.891], [4.36, 1.19, 22.175], [6.946, 9.94, 23.282], [5.471, 6.442, 21.89], [4.526, 4.762, 15.969], [7.89, 2.199, 15.962], [6.507, 0.104, 16.834], [10.4, 6.782, 12.226], [0.174, 8.326, 17.978], [1.959, 7.729, 13.381], [0.011, 1.303, 15.756], [9.555, 9.075, 12.451], [6.899, 1.015, 19.573], [6.006, 5.334, 13.768], [1.17, 3.13, 14.74], [2.461, 6.714, 15.828], [5.973, 7.937, 12.843], [0.527, 9.838, 14.193], [5.241, 0.68, 12.939], [0.118, 7.78, 15.615]]}, "structure_after_r2SCAN": {"cell_angstrom": [10.5, 10.5, 29.0], "elements": "Si O Si O Si O Si Si O O O Si O Si O O O Si O O O O Si O Si O O O O Si O O O O O O Si Si Si Si Si O O O O O Si O O O O O O O O O Si O O O Si Si O O O Si O Si O O Si Si O O Hf Hf O O Hf O Hf O O O O Hf Hf O Hf O Hf O O Hf O O O O O Hf O Hf O O O O Hf O O O O Hf O O Hf O O Hf Hf O O Hf O Hf Hf O Hf O O O Hf O O O Hf O O O O O O Hf Hf O O Sr O Sr Ca O O O O O Sr Sr Ca Sr Sr O", "tags": "0101000011111101111111011001100100101110100001111000001000010100110100101212211221211221122211122111212111112212111122111222121212212212221212221111111111111111", "positions_angstrom": [[3.743, 9.258, 7.391], [3.718, 1.604, 10.95], [0.996, 9.025, 6.549], [1.871, 0.888, 12.785], [5.669, 6.847, 7.557], [3.729, 0.395, 7.604], [1.188, 6.043, 6.23], [9.689, 3.949, 5.998], [8.921, 10.195, 10.138], [1.87, 5.083, 11.357], [7.627, 4.402, 15.201], [8.714, 1.122, 9.431], [1.779, 0.022, 10.133], [4.725, 4.0, 14.253], [6.398, 7.084, 8.982], [7.581, 7.951, 15.857], [-0.184, 4.729, 15.733], [0.741, 3.88, 11.297], [-0.114, 4.579, 10.104], [6.83, 9.701, 11.639], [7.305, 4.932, 10.457], [3.858, 6.577, 11.86], [3.985, 4.706, 6.351], [0.034, 3.942, 12.696], [2.817, 7.915, 12.016], [5.349, 4.508, 5.425], [6.988, 3.467, 7.259], [8.668, 2.429, 10.439], [1.223, 9.831, 17.289], [10.188, 5.199, 8.664], [9.614, 4.097, 7.626], [6.123, 2.544, 10.913], [8.946, 6.193, 8.948], [3.477, 3.138, 6.589], [1.324, 2.499, 10.718], [4.702, 2.614, 8.671], [7.345, 4.769, 13.672], [6.283, 8.947, 15.688], [4.651, 2.743, 10.266], [4.295, 1.884, 7.287], [7.507, 3.402, 11.053], [2.595, 9.152, 6.241], [4.532, 5.652, 7.601], [8.241, 4.316, 5.293], [0.747, 9.041, 8.16], [4.221, 4.236, 10.681], [3.397, 5.026, 11.814], [8.03, 7.548, 10.918], [3.388, 4.231, 13.259], [8.18, 1.117, 6.255], [0.695, 7.567, 5.882], [9.844, 1.242, 8.264], [0.072, 10.287, 6.061], [0.232, 5.026, 5.412], [3.89, 9.069, 12.091], [2.716, 5.594, 5.826], [6.854, 4.629, 6.107], [5.634, 1.477, 6.474], [7.288, 1.22, 8.665], [7.754, 3.572, 12.64], [9.772, 1.103, 6.613], [8.305, 9.231, 11.331], [5.046, 8.304, 7.054], [3.22, 8.6, 8.784], [1.698, 7.994, 10.723], [7.633, 6.42, 9.818], [6.85, 6.189, 6.617], [1.798, 9.053, 9.465], [0.929, 5.877, 7.841], [10.278, 2.436, 5.814], [2.118, 1.171, 11.242], [7.044, 1.832, 7.169], [8.782, 6.048, 17.541], [2.512, 2.659, 21.323], [4.951, 0.889, 18.013], [1.263, 6.151, 22.91], [5.366, 4.406, 23.333], [8.939, 2.592, 17.623], [2.294, 9.688, 19.128], [0.117, 4.402, 23.336], [1.264, 2.654, 22.91], [3.711, 0.964, 19.682], [7.761, 2.653, 21.324], [6.18, 2.863, 17.854], [8.974, 0.969, 19.712], [9.175, 7.902, 21.805], [6.513, 2.654, 22.91], [5.973, 5.732, 18.342], [2.251, 2.632, 19.157], [0.119, 7.902, 23.33], [3.926, 7.906, 21.805], [5.04, 9.655, 21.52], [3.655, 2.45, 17.591], [4.668, 4.294, 17.703], [8.97, 9.955, 17.627], [0.118, 0.904, 23.332], [7.76, 6.157, 21.323], [3.962, 9.6, 17.927], [1.072, 4.333, 19.436], [4.832, 7.64, 18.026], [2.56, 4.407, 23.282], [7.698, 6.323, 19.194], [-0.211, 6.15, 21.52], [1.166, 0.927, 19.277], [3.716, 7.773, 19.712], [1.255, 7.999, 19.359], [7.843, 9.707, 19.207], [3.485, 6.13, 17.634], [-0.209, 2.654, 21.519], [2.51, 9.653, 21.322], [0.924, 6.078, 17.645], [9.176, 4.402, 21.806], [8.141, 6.167, 13.455], [5.344, 2.537, 14.257], [-0.083, 0.895, 17.504], [6.128, 9.413, 14.173], [7.81, 0.907, 23.281], [1.262, 9.652, 22.907], [8.792, 6.325, 15.508], [1.032, 2.765, 17.386], [5.008, 7.974, 16.07], [9.176, 0.904, 21.806], [5.368, 0.904, 23.335], [6.512, 6.155, 22.908], [7.729, 2.516, 19.2], [2.56, 7.904, 23.28], [2.157, 6.179, 19.234], [2.56, 0.906, 23.275], [8.935, 7.921, 19.668], [7.807, 4.405, 23.278], [3.926, 4.405, 21.806], [8.64, 4.415, 19.573], [7.811, 7.904, 23.282], [7.76, 9.656, 21.324], [-0.234, 4.387, 17.754], [5.04, 2.654, 21.521], [2.511, 6.154, 21.323], [5.369, 7.907, 23.332], [6.57, 8.148, 18.873], [-0.213, 9.653, 21.52], [3.707, 4.311, 19.541], [3.928, 0.904, 21.804], [6.514, 9.654, 22.911], [5.039, 6.156, 21.518], [4.216, 4.534, 15.686], [7.602, 1.95, 15.62], [6.223, -0.141, 16.614], [10.263, 6.719, 12.286], [-0.213, 8.062, 17.662], [1.874, 7.621, 13.284], [-0.397, 1.091, 15.512], [9.443, 9.038, 12.431], [6.48, 0.752, 19.277], [5.741, 5.091, 13.489], [0.96, 2.844, 14.648], [2.074, 6.325, 15.518], [5.9, 7.847, 12.619], [0.44, 9.681, 14.2], [5.14, 0.543, 12.772], [-0.153, 7.467, 15.239]]}, "run_times": ["melt and quench of 2 cells with the learned potential PET-MAD, 64 runs (160 atoms): 2,532 to 5,174 s each on 4 vCPUs (AMD EPYC, Intel Xeon).", "r²SCAN relaxation, 127 runs (160 atoms): 103 to 1,049 s each on 16 vCPUs (AMD EPYC, Intel Xeon).", "HSE06 single point, 4 runs (160 atoms): 415 to 643 s each on 16 vCPUs (AMD EPYC)."]}